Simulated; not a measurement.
{"formula": "Tm4Rh7Ge6", "space_group": "Im-3m", "property": "orbital make-up of the electronic states", "method": {"name": "r²SCAN, with Löwdin's projections of the states", "program": "our DFT code", "known_error": "In our tests on 61 crystals, our DFT code and VASP agreed within 0.05 eV on a centre and 1 point on a share nine times in ten, but another choice of orbitals often changes a share by 10 to 60% of itself, and typically moves a centre by 0.1 eV, or by 0.3 for an early metal's d and 0.7 for a metal's p."}, "notes": ["Our DFT code projects the states on free atoms' orbitals, made orthogonal by Löwdin's method, and our own script averages over energy, so counts and shares are approximate.", "A shell's centre is the mean energy of the middle 80% of its filled states, over all its element's atoms, and its marks are the means around their 10% and 90% points. Its count includes its share of the bonds, so a formally empty shell has one too.", "Energies are from the Fermi level, and states are counted down to −12 eV, or −17 for Tm 5d, Ge 4s and Ge 4p. A shell may have gaps between its marks, so its centre is a mean and needn't be a level. Weight in a distant band can pull a mark far out, and the centre too.", "Densities of states are of both spins, and are converged to about 5%, except beside narrow peaks and in dips. Those at the Fermi level are averaged over about 0.1 eV, so beside a steep edge they take in its tail.", "The rest of the states lies in shells that aren't named, such as most elements' outer s, or in no orbital, as between the atoms. Most metals' empty p shells aren't projected on, so their neighbours' counts and shares take in part of that weight.", "The d shell of Tm is wide enough to take in part of the neighbours' states, so its weight in the filled states and at the Fermi level can be too high.", "The remaining notes are on the crystal's structure and ground state.", "Tm is calculated as trivalent, with its 4f electrons held in the core, so their moment and levels are left out. Its PAW file is pslibrary's, regenerated with an added f projector that was set by agreement with VASP."], "values": {"filled_shells": {"Tm 5d": {"electrons_per_atom": 2.1, "centre_eV": -3.19, "lower_mark_eV": -8.0, "upper_mark_eV": -0.6}, "Rh 4d": {"electrons_per_atom": 8.3, "centre_eV": -2.74, "lower_mark_eV": -4.7, "upper_mark_eV": -1.2}, "Ge 4s": {"electrons_per_atom": 1.3, "centre_eV": -9.18, "lower_mark_eV": -10.5, "upper_mark_eV": -4.9}, "Ge 4p": {"electrons_per_atom": 2.8, "centre_eV": -3.33, "lower_mark_eV": -5.7, "upper_mark_eV": -0.8}}, "states_at_the_fermi_level_per_eV_per_atom": 0.47, "mean_states_per_eV_per_atom_in_ranges_from_the_fermi_level": {"−1.5 to 0 eV": 0.68, "−0.3 to 0 eV": 0.5, "0 to 0.3 eV": 0.3, "0 to 1.5 eV": 0.34}, "shares_at_the_fermi_level_percent": {"Rh 4d": 40, "Tm 5d": 25, "Ge 4p": 23, "Ge 4s": 2, "the rest": 10}, "states_at_the_fermi_level_per_eV_per_atom_of_its_element": {"Tm 5d": 0.5, "Rh 4d": 0.45, "Ge 4s": 0.03, "Ge 4p": 0.3}}, "structure": {"cell": {"a": 8.277}, "sites": [["Tm", "8c", 0.25, 0.25, 0.25], ["Rh", "2a", 0, 0, 0], ["Rh", "12d", 0.25, 0, 0.5], ["Ge", "12e", 0.32, 0, 0]], "relaxed_in": "r²SCAN", "starting_structure": "a calculated one from the Open Quantum Materials Database"}, "ground_state": {"method": "r²SCAN", "program": "our DFT code", "energy_above_hull_meV_per_atom": 0, "magnetic_order_without_4f_moments": "none"}, "notes_on_the_results": {"notes": ["Within 1.5 eV of the Fermi level the density of states, per eV and atom and averaged over about 0.1 eV, is highest (1.44) at −1.40 eV. Within 1.5 eV of the Fermi level it is lowest (0.25) at +0.25 eV."]}, "run_times": {"this_property": ["Our DFT code, r²SCAN single point with density of states (17 atoms, 6×6×6 k-mesh, 11×11×11 k-mesh for the density of states): 20 s on 16 vCPUs (AMD EPYC)."]}}